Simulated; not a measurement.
{"formula": "TlVO(SO4)2", "space_group": "P2_12_12_1", "property": "point defect", "of": {"defect": "interstitial H"}, "method": {"name": "r²SCAN supercell at one k-point, searched from several starting structures in PBEsol, corrected for its size, and set against HSE06's band edges", "program": "VASP 6.6.1, with our DFT code for the band edges and the permittivity, and pydefect 0.10.1 for the correction"}, "notes": ["Charges from +1 to −1 were calculated, in a supercell of 104 atoms whose images lie 9.9 Å apart. There, at one mean-value k-point, away from Γ, VASP relaxed twelve defect structures with PBEsol, and then, with r²SCAN, the best at each charge that the defect held. A relaxation stops, often at its first step in the second functional, once it is predicted to gain under 4 meV more in the first or 8 meV in the second, and that gain is counted. One that runs out of steps may have up to 50 meV left. The size correction (after Kumagai and Oba) uses a static permittivity of 7.6 to 19.0 by axis.", "Only its likeliest places were calculated, so a lower one may have been missed. Only the nearest neighbours are listed, so longer bonds may be left out.", "The remaining notes are on the crystal's structure and ground state.", "The gap in r²SCAN is typically 20 to 30% too narrow, by our tests."], "caution": "Some of these results are doubtful; see the notes after them.", "values": {"stable_charges": null, "transition_levels": null, "formation_energy_with_fermi_level_at_valence_band_top_eV": null, "formation_energy_with_fermi_level_in_mid_gap_eV": null}, "structure": {"cell": {"a": 4.945, "b": 8.846, "c": 16.95}, "sites": [["Tl", "4a", 0.2254, 0.0865, 0.4446], ["V", "4a", 0.2471, 0.1692, 0.1918], ["S", "4a", 0.2436, 0.3755, 0.9255], ["S", "4a", 0.2467, 0.7706, 0.1991], ["O", "4a", 0.0214, 0.1928, 0.2855], ["O", "4a", 0.026, 0.9156, 0.6116], ["O", "4a", 0.0463, 0.3327, 0.7383], ["O", "4a", 0.0533, 0.5866, 0.3601], ["O", "4a", 0.2079, 0.2327, 0.6151], ["O", "4a", 0.2138, 0.5176, 0.4889], ["O", "4a", 0.2437, 0.336, 0.163], ["O", "4a", 0.2409, 0.7821, 0.445], ["O", "4a", 0.2459, 0.0828, 0.7371]], "relaxed_in": "r²SCAN", "starting_structure": "a calculated one from the Materials Cloud three-dimensional crystals database, as copied in the data set Massive Atomic Diversity"}, "ground_state": {"method": "r²SCAN", "program": "our DFT code", "energy_above_hull_meV_per_atom": 0, "magnetic_order": "none"}, "notes_on_the_results": {"notes": ["The band edges are HSE06's, by our DFT code, 2.7 eV apart. Aligned by the mean electrostatic potential, HSE06's valence-band top lies 0.46 eV below r²SCAN's, and its conduction-band bottom 0.53 eV above r²SCAN's, whose gap is 1.73 eV with the supercell's settings. These values leave out spin–orbit coupling, which hardly changes the ground state's gap. Unless it is said below, a deep level stays put while those edges move, so its depth changes by that edge's shift.", "The defect's levels aren't settled, since at a charge of −1 a run didn't finish or didn't settle.", "The study goes on without counting those runs of the defect, so none of the numbers below is settled. As the Fermi level rises through the gap, the defect's charge goes from +1 to 0. (+1/0) lies 1.74 eV above the valence-band top and 0.98 eV below the conduction-band bottom: its electron traps itself on a single V (one with 6 O neighbours). That comes from the closed shell's own orbital, counted from the band edge, which avoids the self-interaction that spreads such a carrier. This level moves with that edge, so HSE06's shift is no part of its depth. A missing state could only deepen the donor level.", "At a charge of +1, it has 1 O at 1.02 Å. At a charge of 0 the defect has the trapped electron. 81% of its orbital is on one V. The V's 6 bonds to O, of 1.58 to 2.30 Å, lengthen by between 0.00 and 0.10 Å. Farther out, two Tl at 4.84 to 4.88 Å move most, by 0.25 Å.", "Formation energy, not settled: −0.25 eV with the Fermi level in mid-gap (−1.61 eV at the valence-band top and 0.13 eV at the conduction-band bottom), under the conditions of growth that favour the defect most, with a chemical potential, counted from the element at 0 K, of −1.05 eV for H, in equilibrium with solid TlHSO₄ (structure by analogy), solid VO(SO₄)·H₂O (structure by analogy) and solid TlV(SO₄)₂ from Alexandria. Steam and other gaseous compounds are counted only as solids at 0 K, so in a crystal that hydrogen reduces easily the true energy is higher. Where the energy is below zero, the defect would form until it had moved the Fermi level. From H₂ gas at 1000 K and 1 bar, whatever else that would form, H⁺ costs −1.95 eV with the Fermi level at the valence-band top.", "At a charge of 0 the defect can capture a hole from the valence-band top, which frees 1.74 eV. Its luminescence isn't settled, since its levels aren't, so these numbers are only for information. The atoms then move, by 6.2 amu^½ Å in mass-weighted distance, and give 0.76 eV to phonons, so the emission peaks at 0.98 eV. Of that relaxation, 0.27 eV is the correction for the cell's size, mostly for the ions' polarisation beyond it. The motion and its forces are only those within the cell. By the forces that set off that motion, the phonons' mean energy is 90 meV, and so the Huang–Rhys factor is 8.4. That makes the band 0.61 eV wide at half its height in the cold, and 0.63 eV at 300 K. The two states' parabolas cross 0.32 eV up, which is the classical barrier to capture without light. Any error in HSE06's gap passes into these energies.", "At a charge of −1 at least one starting structure didn't settle, or rearranged the whole cell, and is left out."], "on_the_method": {"known_error": "This sort of defect wasn't checked systematically, but donors' levels deeper than 0.1 eV were 0.4 eV from measured ones on average, and anion vacancies' 0.6 eV; formation energies were 0.5 eV off for Schottky and Frenkel pairs, nearly all in halides, and a like calculation of neutral oxygen vacancies was 0.8 eV off."}}, "run_times": {"this_property": ["Our DFT code, r²SCAN single point (52 atoms, 12 k-points): 31 s on 4 vCPUs (AMD EPYC).", "Our DFT code, r²SCAN single point (52 atoms, 60 k-points): 28 s on 16 vCPUs (AMD EPYC).", "Our DFT code, HSE06 single point with band energies (52 atoms, 18 k-points, bands at 2 k-points): 5.9 min on 32 vCPUs (AMD EPYC).", "Our DFT code, r²SCAN single point with band energies (52 atoms, 30 k-points, bands at 4 k-points): 21 s on 16 vCPUs (AMD EPYC).", "Our DFT code, r²SCAN DFPT Γ-point phonons, permittivity and Born charges with their ground state (52 atoms, 24 k-points, further k-points of its own for the field's response): 8.4 min on 16 vCPUs (AMD EPYC).", "Our DFT code, r²SCAN DFPT Γ-point phonons with their ground state (52 atoms, 80 k-points): 15 min on 16 vCPUs (AMD EPYC).", "pydefect, finite-size charge corrections, 17 runs: 2 to 5 s each on 4 vCPUs, summing to 46 s.", "Its runs, timed or not, include those on the perfect crystal, and any on an element, but not those behind its hull of competing phases."]}}